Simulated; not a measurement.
{"formula": "Li2SO4·H2O", "space_group": "P2_1", "property": "the electronic and static permittivities, Born charges and optical vibrations at Γ", "method": {"name": "the dielectric response, starting from the crystal as relaxed in r²SCANh", "program": "our DFT code", "run_in": "r²SCANh", "as_run": ["Our DFT code calculated the response to a field and the vibrations at Γ by perturbation theory in r²SCANh, for the relaxed crystal. The force constants come from a coarser k-mesh than usual, and are corrected by the change that r²SCAN shows between the two."], "by_quantity": ["birefringence: r²SCANh, of the electrons alone, at long wavelengths; in size", "refractive index: r²SCANh, of the electrons alone, at long wavelengths"], "in_general": "Perturbation theory gives the electronic permittivity and, except in most magnets, the Born charges. Where it can't take the ground state's functional, another stands in. Harmonic vibrations give the ions' part. Against measurements, r²SCAN's electronic permittivity was typically 5% off (HSE06's 2%), at worst 31% high or 66% low, and the top frequency 3%. Across 120 crystals, r²SCAN's static permittivity was typically 4% off below 20, and 21% above. Our DFT code gives the electrons' response and force constants. A repeat uses VASP. Our own scripts take slopes where runs give only forces or Berry phases, impose symmetry and sum rules, find the modes, and apply Gonze and Lee's formulas."}, "notes": ["Our DFT code calculated the response to a field and the vibrations at Γ by perturbation theory in r²SCANh, for the relaxed crystal. The force constants come from a coarser k-mesh than usual, and are corrected by the change that r²SCAN shows between the two."], "values": {"electronic_permittivity": 2.16, "static_permittivity": 5.2, "refractive_index": 1.469, "birefringence": 0.03, "lowest_optical_vibration_at_Γ_in_cm⁻¹": 75, "highest_vibration_at_Γ_without_the_longitudinal_shift_in_cm⁻¹": 3699, "highest_vibration_at_Γ_with_the_longitudinal_shift_in_cm⁻¹": 3715}, "structure": {"cell": {"a": 5.445, "b": 4.81, "c": 8.118, "beta": 107.09}, "sites": [["Li", "2a", 0.0591, 0, 0.3954], ["Li", "2a", 0.1958, 0.5097, 0.0067], ["H", "2a", 0.4708, 0.8922, 0.3147], ["H", "2a", 0.4932, 0.6341, 0.5488], ["S", "2a", 0.2089, 0.0122, 0.792], ["O", "2a", 0.0648, 0.1238, 0.6213], ["O", "2a", 0.1028, 0.1329, 0.924], ["O", "2a", 0.1762, 0.7072, 0.79], ["O", "2a", 0.4136, 0.9642, 0.4087], ["O", "2a", 0.4805, 0.0866, 0.829]], "relaxed_in": "r²SCANh", "starting_structure": "a measured one from the Crystallography Open Database"}, "notes_on_the_results": {"notes": ["Electronic permittivity ε∞, with the ions held: 2.20 along b, and from 2.11 to 2.16 in the plane of a and c, with a mean of 2.16. Well below the gap and above the vibrations, the mean gives a refractive index of 1.469, and the birefringence is 0.030.", "Born charges in e, as means over directions, with their range over an element's sites: Li +1.04 to +1.08, H +0.52 to +0.53, S +3.42, O −1.41 to −0.99.", "Static permittivity, with the ions free and the cell held: 7.05 along b, and from 4.10 to 4.49 in the plane of a and c, with a mean of 5.22. Of the 3.06 that the ions add to the mean, 0.44 comes from the vibration at 75 cm⁻¹ (kinetic energy 83% O), 0.36 from that at 393 cm⁻¹ (44% Li, 36% H and 19% O) and 0.30 from that at 374 cm⁻¹ (74% Li and 26% O). The polar vibrations' mean frequency, weighted by what each adds and taken over inverse squares, is 161 cm⁻¹.", "Optical vibrations at Γ, without the longitudinal shift, run from 75 to 3699 cm⁻¹, and number 57. The lowest one's kinetic energy is 83% O, and the highest one's 93% H. With the field that a long polar wave brings, the highest frequency in any direction is 3715 cm⁻¹."]}, "run_times": {"this_calculation": ["Our DFT code, r²SCANh DFPT Γ-point phonons with their ground state (20 atoms, 18 k-points): 19 min on 16 vCPUs (AMD EPYC).", "Our DFT code, r²SCAN DFPT Γ-point phonons with their ground state, 2 runs (20 atoms): 74 s (18 k-points) and 4.5 min (48 k-points) on 16 vCPUs.", "Our DFT code, r²SCANh single point (20 atoms, 12 k-points): 27 s on 16 vCPUs (AMD EPYC).", "Our DFT code, r²SCANh DFPT permittivity and Born charges with their ground state (20 atoms, 12 k-points): 84 s on 16 vCPUs (AMD EPYC).", "Together these used 7.2 vCPU-hours."]}}